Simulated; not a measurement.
{"material": "TiN(001) on MoB(112) (α-MoB structure)", "family": "metal films on borides", "design": {"metal": "TiN(001)", "substrate": "MoB(112)"}, "interface": "TiN(001) on MoB(112) (α-MoB structure)", "metal_structure": "rock salt", "model": "A clean film on a clean face, at 0 K. It is strained to a common cell with at least six of its atoms to a layer, and never to a smaller one or a multiple of that, even where the two lattices match, so it usually meets the face at many different sites. The work of adhesion is the work to part them, or twice the metal's surface energy if that is less. The contact angle follows from it by the Young–Dupré equation.", "method": "r²SCAN+rVV10 with PAW at 450 eV, in the DFT code. The learned potential PET-MAD searched for the face's reconstruction and the film's placing, and DFT relaxed the lowest that it found, with the ceramic's lower half held and the film's outer layers rigid. There is no dipole correction. Each material's crystal and surface energy, and an insulator's band edges, were calculated once beforehand, and aren't among this design's timed runs.", "check_against_measurements": {"summary": "The work of adhesion was compared with published wetting, mostly read at second hand (Samsonov 1973, Passerone 2006 and 2007, and others). Nearly all is of liquid drops, whose works were divided by 0.78, the median ratio of the liquids' measured tensions to the calculated surface energies. On 18 pairs, changes were 1.21 J/m² off, against 1.36 for predicting none. All 18 were calculated to wet fully, though 13 were measured at over 90°, perhaps on oxidised faces. Each value is then twice the metal's surface energy, whatever the substrate. With one disputed pair, Cu on TiB₂, the method is no better than predicting no change. The height is unchecked. Those pairs are all on TiB₂, ZrB₂ and HfB₂, so the other borides are unchecked, as are films of Sb, Bi and compounds.", "properties": {"work of adhesion": {"bar": "missed, with an error in a change of 1.21 J/m² where at most 0.45 was allowed, and 55% of signs right where 80% were needed", "least_change_taken_as_resolved": "1.3 J/m²"}}}, "warnings": ["The film is perfectly ordered, and none of its elements is let gather at a face. Its contact angle is only formal."], "work_of_adhesion_J_per_m2": 2.19, "work_to_part_J_per_m2": 2.19, "work_to_part_before_sides_relax_J_per_m2": 3.77, "work_to_part_by_PET_MAD_J_per_m2": 1.22, "given_back_as_sides_relax_J_per_m2": {"film": 1.28, "ceramic": 0.3}, "contact_angle_degrees": 77, "metal_surface_energy_J_per_m2": 1.78, "ceramic_surface_energy_mean_of_both_faces_J_per_m2": 3.06, "first_layer_above_highest_ceramic_atom_angstrom": 2.0, "first_layer_to_nearest_ceramic_atom": {"N–B": {"least_angstrom": 2.22, "mean_angstrom": 2.86, "film_atoms": 9, "film_atoms_near_the_least": 1, "near_means_within_angstrom": 0.35}, "N–Mo": {"least_angstrom": 2.42, "mean_angstrom": 2.96, "film_atoms": 9, "film_atoms_near_the_least": 3, "near_means_within_angstrom": 0.35}, "Ti–B": {"least_angstrom": 2.17, "mean_angstrom": 2.58, "film_atoms": 9, "film_atoms_near_the_least": 5, "near_means_within_angstrom": 0.35}, "Ti–Mo": {"least_angstrom": 2.68, "mean_angstrom": 2.81, "film_atoms": 9, "film_atoms_near_the_least": 8, "near_means_within_angstrom": 0.35}}, "in_the_top_angstrom_of_a_cell_of_the_bare_face": "4 B and 4 Mo", "area_angstrom2": 77.0, "film_principal_strains": [-0.0181, -0.0241], "angle_as_laid_between_film_shortest_in_plane_bond_and_face_shortest_repeat_degrees": 44.8, "k_mesh": [3, 3, 1], "crystals": ["MoB is indexed in I41/amd, with a = 3.111 Å, c = 16.931 Å, as DFT relaxed it. It started from the Crystallography Open Database's entry 9008953, which PET-MAD relaxed first."], "structure_relaxed_by_PET_MAD": {"cell_angstrom": [[0.0, 8.747, 0.0], [-8.8, 0.0, 0.0], [0.0, 0.0, 26.802]], "elements": ["B", "B", "B", "B", "Mo", "Mo", "Mo", "Mo", "Mo", "Mo", "Mo", "Mo", "B", "B", "B", "B", "B", "B", "B", "B", "Mo", "Mo", "Mo", "Mo", "Mo", "Mo", "Mo", "Mo", "B", "B", "B", "B", "B", "B", "B", "B", "Mo", "Mo", "Mo", "Mo", "Mo", "Mo", "Mo", "Mo", "B", "B", "B", "B", "B", "B", "B", "B", "Mo", "Mo", "Mo", "Mo", "Mo", "Mo", "Mo", "Mo", "B", "B", "B", "B", "Ti", "Ti", "Ti", "Ti", "Ti", "Ti", "Ti", "Ti", "Ti", "N", "N", "N", "N", "N", "N", "N", "N", "N", "Ti", "Ti", "Ti", "Ti", "Ti", "Ti", "Ti", "Ti", "Ti", "N", "N", "N", "N", "N", "N", "N", "N", "N", "Ti", "Ti", "Ti", "Ti", "Ti", "Ti", "Ti", "Ti", "Ti", "N", "N", "N", "N", "N", "N", "N", "N", "N", "Ti", "Ti", "Ti", "Ti", "Ti", "Ti", "Ti", "Ti", "Ti", "N", "N", "N", "N", "N", "N", "N", "N", "N"], "positions_angstrom": [[-1.114, 6.449, 5.5], [-5.514, 6.449, 5.5], [-4.388, 2.076, 5.5], [-8.788, 2.076, 5.5], [-2.19, 2.667, 5.799], [-6.59, 2.667, 5.799], [-3.31, 7.04, 5.798], [-7.711, 7.04, 5.798], [-1.107, 0.04, 6.126], [-5.507, 0.04, 6.126], [-4.393, 4.414, 6.125], [-8.794, 4.414, 6.125], [-2.172, 5.077, 5.868], [-6.572, 5.077, 5.868], [-3.328, 0.704, 5.869], [-7.728, 0.704, 5.869], [-3.306, 5.819, 7.602], [-7.706, 5.819, 7.602], [-2.195, 1.445, 7.602], [-6.595, 1.445, 7.602], [-4.374, 2.12, 7.812], [-8.774, 2.12, 7.812], [-1.127, 6.493, 7.812], [-5.528, 6.493, 7.812], [-3.3, 8.232, 8.207], [-7.7, 8.232, 8.207], [-2.2, 3.859, 8.207], [-6.6, 3.859, 8.207], [-4.4, 4.54, 8.384], [0.0, 4.54, 8.384], [-1.1, 0.167, 8.384], [-5.5, 0.167, 8.384], [-1.097, 5.245, 9.727], [-5.502, 5.256, 9.73], [-4.39, 0.88, 9.744], [0.014, 0.907, 9.808], [-2.182, 1.585, 9.946], [-6.585, 1.573, 9.948], [-3.302, 5.95, 9.917], [-7.714, 5.943, 9.916], [-1.108, 7.697, 10.314], [-5.519, 7.674, 10.352], [-4.368, 3.308, 10.31], [-8.78, 3.285, 10.384], [-2.19, 3.963, 10.52], [-6.602, 3.988, 10.511], [-3.299, 8.359, 10.541], [-7.701, 8.396, 10.583], [-3.334, 4.778, 12.002], [-7.702, 4.73, 12.081], [-2.226, 0.371, 11.967], [-6.61, 0.331, 12.037], [-4.411, 1.037, 11.989], [-8.818, 1.056, 12.166], [-1.088, 5.382, 11.93], [-5.514, 5.419, 11.964], [-3.285, 7.085, 12.467], [-7.769, 7.071, 12.412], [-2.213, 2.889, 12.515], [-6.521, 2.814, 12.382], [-4.374, 3.411, 12.525], [-8.753, 3.408, 12.769], [-1.156, 7.795, 12.473], [-5.544, 7.778, 12.635], [-4.22, 10.839, 14.674], [-1.243, 10.761, 14.933], [-7.181, 10.798, 14.961], [-4.249, 7.971, 14.855], [-1.26, 7.898, 14.687], [-7.054, 7.915, 14.913], [-4.229, 13.736, 14.496], [-1.251, 13.664, 14.755], [-7.114, 13.73, 14.498], [-2.702, 12.242, 14.776], [0.209, 12.301, 15.046], [-5.708, 12.254, 14.898], [-2.717, 9.35, 15.028], [0.204, 9.37, 14.869], [-5.685, 9.383, 15.021], [-2.778, 6.459, 14.74], [0.26, 6.455, 14.763], [-5.658, 6.385, 15.064], [-5.663, 12.287, 17.032], [-2.741, 12.282, 17.045], [0.199, 12.3, 17.091], [-5.653, 9.362, 17.084], [-2.735, 9.352, 17.057], [0.187, 9.344, 17.08], [-5.66, 6.412, 17.055], [-2.739, 6.436, 17.009], [0.206, 6.432, 17.013], [-4.196, 10.827, 17.004], [-1.271, 10.821, 17.037], [-7.133, 10.822, 17.044], [-4.193, 7.888, 17.03], [-1.262, 7.88, 16.974], [-7.134, 7.887, 17.028], [-4.187, 13.72, 17.004], [-1.275, 13.743, 16.959], [-7.133, 13.729, 17.035], [-4.198, 10.813, 19.189], [-1.265, 10.813, 19.189], [-7.132, 10.813, 19.189], [-4.198, 7.897, 19.189], [-1.265, 7.897, 19.189], [-7.132, 7.897, 19.189], [-4.198, 13.728, 19.189], [-1.265, 13.728, 19.189], [-7.132, 13.728, 19.189], [-2.732, 12.271, 19.189], [0.202, 12.271, 19.189], [-5.665, 12.271, 19.189], [-2.732, 9.355, 19.189], [0.202, 9.355, 19.189], [-5.665, 9.355, 19.189], [-2.732, 6.44, 19.189], [0.202, 6.44, 19.189], [-5.665, 6.44, 19.189], [-5.665, 12.271, 21.302], [-2.731, 12.271, 21.302], [0.202, 12.271, 21.302], [-5.665, 9.355, 21.302], [-2.731, 9.355, 21.302], [0.202, 9.355, 21.302], [-5.665, 6.44, 21.302], [-2.731, 6.44, 21.302], [0.202, 6.44, 21.302], [-4.198, 10.813, 21.302], [-1.265, 10.813, 21.302], [-7.132, 10.813, 21.302], [-4.198, 7.897, 21.302], [-1.265, 7.897, 21.302], [-7.132, 7.897, 21.302], [-4.198, 13.728, 21.302], [-1.265, 13.728, 21.302], [-7.132, 13.728, 21.302]]}, "structure_relaxed_by_DFT": {"cell_angstrom": [[0.0, 8.747, 0.0], [-8.8, 0.0, 0.0], [0.0, 0.0, 26.802]], "elements": ["B", "B", "B", "B", "Mo", "Mo", "Mo", "Mo", "Mo", "Mo", "Mo", "Mo", "B", "B", "B", "B", "B", "B", "B", "B", "Mo", "Mo", "Mo", "Mo", "Mo", "Mo", "Mo", "Mo", "B", "B", "B", "B", "B", "B", "B", "B", "Mo", "Mo", "Mo", "Mo", "Mo", "Mo", "Mo", "Mo", "B", "B", "B", "B", "B", "B", "B", "B", "Mo", "Mo", "Mo", "Mo", "Mo", "Mo", "Mo", "Mo", "B", "B", "B", "B", "Ti", "Ti", "Ti", "Ti", "Ti", "Ti", "Ti", "Ti", "Ti", "N", "N", "N", "N", "N", "N", "N", "N", "N", "Ti", "Ti", "Ti", "Ti", "Ti", "Ti", "Ti", "Ti", "Ti", "N", "N", "N", "N", "N", "N", "N", "N", "N", "Ti", "Ti", "Ti", "Ti", "Ti", "Ti", "Ti", "Ti", "Ti", "N", "N", "N", "N", "N", "N", "N", "N", "N", "Ti", "Ti", "Ti", "Ti", "Ti", "Ti", "Ti", "Ti", "Ti", "N", "N", "N", "N", "N", "N", "N", "N", "N"], "positions_angstrom": [[-1.114, 6.449, 5.5], [-5.514, 6.449, 5.5], [-4.388, 2.076, 5.5], [-8.788, 2.076, 5.5], [-2.19, 2.667, 5.799], [-6.59, 2.667, 5.799], [-3.31, 7.04, 5.798], [-7.711, 7.04, 5.798], [-1.107, 0.04, 6.126], [-5.507, 0.04, 6.126], [-4.393, 4.414, 6.125], [-8.794, 4.414, 6.125], [-2.172, 5.077, 5.868], [-6.572, 5.077, 5.868], [-3.328, 0.704, 5.869], [-7.728, 0.704, 5.869], [-3.306, 5.819, 7.602], [-7.706, 5.819, 7.602], [-2.195, 1.445, 7.602], [-6.595, 1.445, 7.602], [-4.374, 2.12, 7.812], [-8.774, 2.12, 7.812], [-1.127, 6.493, 7.812], [-5.528, 6.493, 7.812], [-3.3, 8.232, 8.207], [-7.7, 8.232, 8.207], [-2.2, 3.859, 8.207], [-6.6, 3.859, 8.207], [-4.4, 4.54, 8.384], [0.0, 4.54, 8.384], [-1.1, 0.167, 8.384], [-5.5, 0.167, 8.384], [-1.094, 5.239, 9.73], [-5.498, 5.254, 9.722], [-4.393, 0.884, 9.735], [0.009, 0.901, 9.77], [-2.187, 1.572, 9.928], [-6.59, 1.573, 9.919], [-3.292, 5.95, 9.907], [-7.703, 5.931, 9.898], [-1.11, 7.692, 10.3], [-5.502, 7.671, 10.336], [-4.373, 3.304, 10.312], [-8.788, 3.273, 10.375], [-2.184, 3.978, 10.538], [-6.609, 3.979, 10.518], [-3.293, 8.353, 10.53], [-7.684, 8.401, 10.544], [-3.302, 4.736, 11.956], [-7.681, 4.697, 12.023], [-2.223, 0.344, 11.984], [-6.591, 0.34, 12.013], [-4.399, 1.032, 11.962], [-8.804, 1.051, 12.097], [-1.037, 5.39, 11.946], [-5.495, 5.411, 11.942], [-3.293, 7.073, 12.469], [-7.734, 7.108, 12.328], [-2.199, 2.853, 12.503], [-6.532, 2.787, 12.39], [-4.375, 3.418, 12.553], [-8.75, 3.407, 12.796], [-1.128, 7.771, 12.469], [-5.533, 7.789, 12.663], [-4.287, 10.83, 14.586], [-1.313, 10.713, 14.882], [-7.238, 10.77, 14.873], [-4.304, 7.947, 14.793], [-1.298, 7.833, 14.628], [-7.135, 7.875, 14.824], [-4.307, 13.678, 14.449], [-1.35, 13.643, 14.733], [-7.213, 13.706, 14.39], [-2.762, 12.212, 14.793], [0.141, 12.277, 15.015], [-5.79, 12.256, 14.906], [-2.775, 9.319, 14.998], [0.14, 9.334, 14.87], [-5.765, 9.363, 14.99], [-2.842, 6.42, 14.76], [0.156, 6.398, 14.902], [-5.741, 6.351, 15.019], [-5.73, 12.256, 16.966], [-2.811, 12.247, 16.962], [0.139, 12.272, 17.021], [-5.709, 9.34, 17.003], [-2.803, 9.323, 16.991], [0.126, 9.31, 17.036], [-5.731, 6.378, 16.971], [-2.806, 6.413, 16.923], [0.137, 6.405, 16.951], [-4.264, 10.795, 16.988], [-1.337, 10.792, 17.0], [-7.2, 10.789, 17.008], [-4.264, 7.862, 16.993], [-1.331, 7.856, 16.988], [-7.193, 7.866, 16.987], [-4.255, 13.695, 16.99], [-1.342, 13.709, 16.969], [-7.201, 13.701, 17.039], [-4.262, 10.787, 19.151], [-1.328, 10.787, 19.151], [-7.195, 10.787, 19.151], [-4.262, 7.871, 19.151], [-1.328, 7.871, 19.151], [-7.195, 7.871, 19.151], [-4.262, 13.702, 19.151], [-1.328, 13.702, 19.151], [-7.195, 13.702, 19.151], [-2.795, 12.244, 19.151], [0.139, 12.244, 19.151], [-5.728, 12.244, 19.151], [-2.795, 9.329, 19.151], [0.139, 9.329, 19.151], [-5.728, 9.329, 19.151], [-2.795, 6.413, 19.151], [0.139, 6.413, 19.151], [-5.728, 6.413, 19.151], [-5.728, 12.244, 21.264], [-2.795, 12.244, 21.264], [0.139, 12.244, 21.264], [-5.728, 9.329, 21.264], [-2.795, 9.329, 21.264], [0.139, 9.329, 21.264], [-5.728, 6.413, 21.264], [-2.795, 6.413, 21.264], [0.139, 6.413, 21.264], [-4.262, 10.787, 21.264], [-1.328, 10.787, 21.264], [-7.195, 10.787, 21.264], [-4.262, 7.871, 21.264], [-1.328, 7.871, 21.264], [-7.195, 7.871, 21.264], [-4.262, 13.702, 21.264], [-1.328, 13.702, 21.264], [-7.195, 13.702, 21.264]]}, "run_times": ["search of a film's placings with PET-MAD (136 atoms): 64 s on 16 vCPUs (Intel Xeon).", "r²SCAN+rVV10 relaxation of a slab, 5 runs (64 to 136 atoms): 52 to 499 s each on 16 vCPUs (AMD EPYC, Intel Xeon)."]}